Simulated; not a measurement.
{"formula": "Pb4FeSb6S14", "space_group": "P2_1/c", "property": "relaxed structure and ground state", "method": {"name": "revPBE", "program": "dft", "in_general": "The crystal is relaxed with density functional theory in a plane-wave PAW code, using revPBE, a GGA functional, with spin. DFT starts from a learned potential's guess (PET-MAD or PET-OMat) where that lies near the starting structure, and from the starting structure too where the guess goes far. A few collinear magnetic orders are tried wherever a moment survives, and the relaxation keeps the starting symmetry unless such an order lowers it. All this is at 0 K, for perfectly ordered crystals, without zero-point energy, spin–orbit coupling, a Hubbard U or long-range dispersion forces.", "caveats": ["Spin–orbit coupling, which is left out, may narrow or close this gap. In our tests on 186 insulators with lead, pooled over methods from PBE and r²SCAN to hybrids and G₀W₀, it took 0.3 eV off the gap in the median, and up to 1.4."]}, "structure": {"cell": {"a": 4.082, "b": 20.72, "c": 16.687, "beta": 92.5}, "sites": [["Pb", "4e", 0.0487, 0.1374, 0.1751], ["Pb", "4e", 0.0768, 0.2485, 0.4139], ["Fe", "2a", 0, 0, 0], ["Sb", "4e", 0.3692, 0.669, 0.8934], ["Sb", "4e", 0.3685, 0.5723, 0.1213], ["Sb", "4e", 0.4064, 0.0448, 0.8218], ["S", "4e", 0.0175, 0.5918, 0.5888], ["S", "4e", 0.0369, 0.0226, 0.2743], ["S", "4e", 0.078, 0.1198, 0.475], ["S", "4e", 0.1236, 0.2014, 0.6955], ["S", "4e", 0.4029, 0.728, 0.4679], ["S", "4e", 0.4338, 0.6717, 0.2013], ["S", "4e", 0.4753, 0.5482, 0.4131]], "relaxed_in": "revPBE", "starting_structure": "a measured one from the Crystallography Open Database", "before_relaxation": {"space_group": "P2_1/c", "cell": {"a": 4.024, "b": 19.074, "c": 15.737, "beta": 91.89}, "sites": [["Pb", "4e", 0.0362, 0.1406, 0.1823], ["Pb", "4e", 0.0585, 0.2398, 0.4253], ["Fe", "2a", 0, 0, 0], ["Sb", "4e", 0.3814, 0.6591, 0.87], ["Sb", "4e", 0.3819, 0.5488, 0.1042], ["Sb", "4e", 0.4109, 0.0633, 0.8198], ["S", "4e", 0.0126, 0.6063, 0.5812], ["S", "4e", 0.031, 0.0038, 0.2859], ["S", "4e", 0.0452, 0.1021, 0.503], ["S", "4e", 0.077, 0.2036, 0.7243], ["S", "4e", 0.4301, 0.7309, 0.4479], ["S", "4e", 0.4492, 0.6591, 0.1826], ["S", "4e", 0.4767, 0.5437, 0.4042]]}}, "values": {"volume_Å3_per_atom": 28.2, "density_g_per_cm3": 4.86, "formation_energy_eV_per_atom": -0.3, "band_gap_eV": 0.25, "least_direct_gap_eV": 0.44, "magnetic_order": "antiferromagnetic", "net_spin_moment_μB_per_formula_unit": 0.0, "largest_atomic_spin_moment_μB": 3.28}, "measured": ["The calculation began from the structure of COD 9012800 (Léone et al., Solid State Sciences, 2003, doi:10.1016/S1293-2558(03)00090-6)."], "notes_on_the_results": {"notes": ["Relaxed Pb₄FeSb₆S₁₄: space group P2_1/c, 50 atoms in the primitive cell, 28.20 Å³ per atom, 4.86 g/cm³", "Neighbours: Pb1 and Pb2 have 6 S at 2.85 to 3.37 Å [more S from 3.50 Å]. Fe has 6 S (2 at 2.41, 2 at 2.67 and 2 at 2.72 Å) [FeS₆ octahedron, uneven bonds, angles 82 to 98°]. Sb1 has 5 S (3 at 2.47 to 2.68 and 2 at 3.09 to 3.24 Å). Sb2 has 5 S (3 at 2.46 to 2.66 and 2 at 3.00 to 3.10 Å). Sb3 has 5 S at 2.47 to 3.16 Å. S1 has 1 Fe at 2.41 Å, 2 Sb at 2.53 and 2.90 Å and 1 Pb at 3.33 Å. S2 has 4 Sb (2 at 2.66 to 2.75 and 2 at 3.10 to 3.16 Å) and 1 Pb at 2.90 Å. S3 has 4 Sb (1 at 2.57 and 3 at 3.00 to 3.24 Å) and 1 Pb at 2.85 Å. S4 has 2 Sb at 2.54 and 2.68 Å (103° apart) and 1 Pb at 3.37 Å. S5 has 1 Sb at 2.47 Å and 2 Pb at 2.88 Å. S6 has 1 Sb at 2.46 Å and 4 Pb at 2.97 to 3.25 Å. S7 has 1 Sb at 2.47 Å, 2 Fe at 2.67 and 2.72 Å and 2 Pb at 3.10 and 3.15 Å. The shortest Fe–Sb distance is 3.59 Å.", "The strongest bonds, judged by their lengths, form chains, and the shortest contact between those is Pb–S at 3.33 Å.", "DFT ends in this structure both from the starting structure and from a learned potential's guess.", "Formation energy: −0.300 eV per atom, from fcc Pb (space group Fm-3m), ferromagnetic bcc Fe (space group Im-3m), rhombohedral Sb (space group R-3m) and orthorhombic S₈ (space group Fddd).", "Magnetism: undecided, since the lowest states are too close to rank with confidence. One has a net moment of 4.0 μB per formula unit, and the results here are for another, which is antiferromagnetic, with no net moment. Spins are parallel out to 12.25 Å, and opposed in all of the Fe–Fe pairs at 13.30 Å and in all at 13.81 Å. The spins form alternating (010) layers, 10.4 Å apart. The moments within atomic spheres, whose radii are about 0.4 of each atom's shortest bond and so grow with it, are Fe ±3.28, S1 ±0.04, S7 ±0.05 μB.", "This is the lowest state found from ten collinear starts. On the structure relaxed from parallel spins, rougher runs with fewer k-points give the states these energies in meV per Fe, by the share of Fe–Fe pairs that are opposed: this order (none at 4.08 Å and all at 13.30 Å), −0.4; none at 4.08 Å and half at 13.30 Å, −0.2; parallel, 0; all at 4.08 Å and none at 13.30 Å, +17.8. With the full k-points, and relaxed only where that promised a gain, this state lies 0.3 meV per Fe below parallel spins. Relaxing this order promised next to no gain, so its structure is the one to which the parallel start relaxed. The list leaves out further states, from +17.8 up.", "Band gap (revPBE): 0.25 eV, indirect, from a point near k = (0.27, 0, 0.16) to the zone-boundary point k = (0, 0, 0.5). The least direct gap is 0.44 eV, at the zone-boundary point k = (0.5, 0, −0.5). Spin–orbit coupling, which is left out, may narrow or close this gap. In our tests on 186 insulators with lead, pooled over methods from PBE and r²SCAN to hybrids and G₀W₀, it took 0.3 eV off the gap in the median, and up to 1.4. Here k is in the reciprocal axes of the conventional cell."]}, "run_times": {"this_calculation": ["The learned potential PET-OMat, first guess at the structure, which DFT may not use (50 atoms): 16 s on 4 vCPUs (AMD EPYC).", "revPBE single point, 18 runs (spin-polarised): from 16 s (50 atoms, 10 k-points, light settings) to 2.8 min (50 atoms, 48 k-points) on 16 vCPUs, summing to 18 min.", "revPBE single point (50 atoms, 10 k-points, light settings): 90 s on 4 vCPUs (Intel Xeon).", "revPBE relaxation, 7 runs (50 atoms, spin-polarised): from 45 s (16 k-points, 2 steps) to 5.4 min (16 k-points, 13 steps) on 16 vCPUs, summing to 14 min.", "revPBE single point with band energies, 2 runs (50 atoms, 40 k-points, spin-polarised): 2.2 min (bands at 51 k-points) and 2.5 min (bands at 75 k-points) on 16 vCPUs (AMD EPYC).", "Together these used 10 vCPU-hours."]}}